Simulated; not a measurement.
{"formula": "Eu3TaO6", "space_group": "R-3", "property": "electric field gradients and quadrupole couplings", "method": {"name": "r²SCAN", "program": "dft", "known_error": "In our tests on 74 crystals, none a known magnet or with a U, 83 quadrupole couplings lay typically 10% from the measured ones, but small ones can be far off, and in four salts with nearly degenerate d orbitals Fe's Mössbauer splittings were mostly 1.6 to 3 times too large."}, "notes": ["The gradients are for atoms at rest. Vzz is the tensor's principal value of largest size. A coupling is the size of eQVzz/h, for the isotope's tabulated quadrupole moment Q (Stone, IAEA, INDC(NDS)-0833, 2021). A site's number counts its element's sites in the structure's order.", "Spin–orbit coupling is left out, which can move the gradients at and beside Eu and Ta. In our tests it moved some heavy elements' by next to nothing, and Bi's in Bi₂Se₃ by over half.", "The gradients are those of the magnetic state, whose order, uneven filling of the orbitals or slight distortion can give a site a gradient or an asymmetry that the structure's symmetry forbids. Where it makes a site's atoms differ, the largest is given. An NQR line leaves out the hyperfine field of that order, which would split it.", "The remaining notes are on the crystal's structure and ground state.", "r²SCAN can make the volume of a compound of divalent Eu 5% too small.", "r²SCAN can choose the wrong magnetic order in a metal."], "caution": "Some of these results are doubtful; see the notes after them.", "values": {"sites": {"Eu": {"Vzz_1e21_V_per_m2": null}, "Ta1": {"Vzz_1e21_V_per_m2": -6.2, "asymmetry": 0.0, "isotope": "181Ta", "quadrupole_coupling_size_MHz": 475, "highest_NQR_line_MHz": 102}, "Ta2": {"Vzz_1e21_V_per_m2": 17.3, "asymmetry": 0.0, "isotope": "181Ta", "quadrupole_coupling_size_MHz": 1324, "highest_NQR_line_MHz": 284}, "O1": {"Vzz_1e21_V_per_m2": -0.68, "asymmetry": 0.71, "Vzz_axis": "at 55° to its shortest bond (to Ta)", "isotope": "17O", "quadrupole_coupling_size_MHz": 0.42, "highest_NQR_line_MHz": 0.117}, "O2": {"Vzz_1e21_V_per_m2": 1.07, "asymmetry": 0.39, "Vzz_axis": "at right angles to c", "isotope": "17O", "quadrupole_coupling_size_MHz": 0.662, "highest_NQR_line_MHz": 0.193}}}, "structure": {"cell": {"a": 9.738, "c": 11.329}, "sites": [["Eu", "18f", 0.0401, 0.2686, 0.2066], ["Ta", "3a", 0, 0, 0], ["Ta", "3b", 0, 0, 0.5], ["O", "18f", 0.0261, 0.1765, 0.8944], ["O", "18f", 0.0281, 0.1874, 0.4053]], "relaxed_in": "r²SCAN", "starting_structure": "a guess, made by putting other elements into another crystal's structure, and relaxing or resizing it with learned potentials"}, "ground_state": {"method": "r²SCAN", "program": "dft", "energy_above_hull_meV_per_atom": 0, "magnetic_order": "ferromagnetic"}, "notes_on_the_results": {"notes": ["In 10²¹ V/m², Vzz comes out as −9.63 (asymmetry 0.26) at Eu. That isn't given as a value, since the f shell isn't half full, and this calculation can't be relied on for which of its orbitals are filled.", "By Löwdin's projections, O1's p orbital along the axis of Vzz holds 1.66 electrons, and the two across it 1.65 each on average; O2's p orbital along the axis of Vzz holds 1.64 electrons, and the two across it 1.66 each on average. These counts move charge from anions to cations, so they compare only between sites with like neighbours, and to about 0.03 electron. In our tests an imbalance of under 0.2 electron followed the gradient poorly.", "At Ta1 and Ta2, a coarser mesh of k-points may change the gradient by up to a quarter, or by 0.04 × 10²¹ V/m² where it is small.", "The remaining notes are on the crystal's structure and ground state.", "r²SCAN puts europium's filled 4f states too high, which often closes a gap, and then makes its magnetic order unreliable. In that functional the crystal's electrons nearly fill whole bands, so the real one may well be a semiconductor."]}, "run_times": {"this_property": ["r²SCAN single point with electric field gradients, 2 runs (20 atoms, spin-polarised): 3.0 min (275 k-points) and 6.2 min (648 k-points) on 16 vCPUs (Intel Xeon).", "r²SCAN single point (20 atoms, 432 k-points, spin-polarised): 5.7 min on 16 vCPUs (Intel Xeon).", "Together these used 4.0 vCPU-hours."]}}